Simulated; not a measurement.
{"material": "amorphous SiO₂/largely crystalline HfO₂ with an oxide layer of 50% Ca and 50% La, at 3.6×10¹⁴ cations/cm²", "family": "thinner and thicker dipole layers between amorphous silica and largely crystalline hafnia", "design": {"dopant": "Ca", "codopant": "La", "share": 50, "cations": 4}, "added_cations_1e14_per_cm2": {"Ca": 1.81, "La": 1.81}, "method": "Learned potentials made this structure. NEP89 quenched the two films, and PET-MAD relaxed them, and then, with every mass set to 25 u, melted the middle of the stack at 5000 K, held it at 3200 K for 4.5 ps, cooled it to 1400 K in 9 ps and then to 100 K, and relaxed it. r²SCAN at 500 eV (PAW, Γ point, dipole correction) then relaxed it for up to 12 steps, towards 0.12 eV/Å. Atoms tagged 0 stayed where the potentials put them, and those tagged 2 moved as one body. The undoped stacks' and crystalline oxides' values were calculated beforehand in the DFT code, with the same PAW files. A threshold shift is the vacuum step of a blank, which is the same stack with a layer of HfO₂, less this stack's. The blank's layer has as many cations as this one. What HSE06 adds to the blank is taken from a blank with eight. No cell was tested for whether bonds still join the silica to the hafnia.", "check_against_measurements": "At this dose the method failed its check. With La, Al and Y, mean shifts from the blank were 0.165 V off, where predicting no shift gives 0.166, though the three came out in the measured order. From the stack with no layer, which wasn't the check's zero, they were 0.05 V off. The measured values were interpolated or scaled from other doses, and the other elements and quantities are unchecked at this one. No measured shift was compared for Ca. Measured with La alone, in other stacks: −55 mV for each 10¹⁴/cm² (Suarez-Segovia et al., IEEE Electron Device Letters), and −0.35 V from a cap of unknown dose (Sato et al., VLSI Symposium 2008).", "limits": "There is no silicon channel, gate metal or fixed charge, and the layer was put at the interface by hand. The potentials have no explicit long-range electrostatics. PET-MAD's energies favour large dipoles more than r²SCAN's do, so it probably exaggerates differences between layers. The slab's free faces can set its gap. The melt's height is fixed by an assumed volume for each oxide, which the added thickness mostly repeats.", "note": "This is one small glass. Its step scatters from glass to glass by 0.6 to 1.2 V, depending on the layer, so only the mean of many is a prediction. A state's shares are as the DFT code divides it among the atoms, and another division would give other shares.", "zero_of_the_shifts": "The blank only adds HfO₂ to HfO₂, which should shift nothing, yet its vacuum step lies 0.21 ± 0.05 V from that of the stack with no layer, for an unknown cause. So the zero of these shifts is unsure by about that much, and those from the blank were mostly more negative than the measured ones.", "threshold_shift_of_all_cells_V": {"mean": -0.35, "standard_error": 0.078, "cells": 127, "mean_from_the_stack_with_no_layer": -0.136}, "r2SCAN": {"vacuum_step_hafnia_less_silica_eV": 0.725, "slab_gap_eV": 3.53, "highest_filled_state_shares": {"O": 0.94, "Si": 0.0, "Hf": 0.06, "La": 0.0, "Ca": 0.0}, "lowest_empty_state_shares": {"O": 0.64, "Si": 0.18, "Hf": 0.1, "La": 0.05, "Ca": 0.03}, "threshold_shift_V": -1.648, "largest_force_left_eV_per_angstrom": 1.221, "dopants": {"Ca": {"effective_coordination_number": 4.44, "oxygen_bond_angstrom": 2.337, "share_of_its_oxygens_on_Si": 0.4, "share_of_its_oxygens_on_Hf": 0.7}, "La": {"effective_coordination_number": 3.68, "oxygen_bond_angstrom": 2.345, "share_of_its_oxygens_on_Si": 0.17, "share_of_its_oxygens_on_Hf": 0.67}}, "Si_O_Si_bridges": 43, "oxygens_on_one_Si": 10, "O_O_bonds": 0}, "structure_from_the_learned_potentials": {"cell_angstrom": [10.5, 10.5, 28.0], "elements": "O O Si Si Si O O O Si O O Si O O Si O Si O Si Si O O O O O Si O Si O O O O Si O Si Si O O Si O O O O Si O O O O O O Si O O Si O O O O O O Si O Si O Si Si O O O Si Si O O O O O O O Hf O O Hf O Hf O Hf Hf O Hf O Hf Hf O O Hf O O O Hf O O O O O O Hf O O Hf O O Hf O O Hf O Hf O Hf O Hf Hf Hf O Hf O Hf O O O Hf O O O O O O O O O Hf O O Hf O O La Ca O O O La Ca", "tags": "111000111001100110111010000111100000001000100111101011110011111010111000221111211121221112211211222122211221112111112111122122111212121122111112111111111", "positions_angstrom": [[5.444, 9.109, 10.847], [6.82, 0.938, 10.703], [0.687, 6.8, 11.001], [5.177, 0.056, 6.924], [10.236, 8.836, 7.31], [8.065, 0.122, 8.623], [2.325, 4.596, 14.117], [1.937, 10.3, 10.294], [8.036, 0.972, 11.735], [1.141, 4.42, 7.703], [4.697, 5.555, 5.743], [1.038, 4.695, 13.129], [8.958, 2.301, 12.004], [2.021, 5.082, 5.339], [1.091, 3.98, 6.137], [0.659, 8.375, 11.45], [1.47, 9.765, 11.736], [6.965, 6.523, 6.887], [8.906, 9.739, 9.7], [4.817, 4.624, 9.546], [1.217, 6.453, 9.508], [5.476, 10.496, 8.487], [7.814, 6.471, 9.263], [4.266, 1.364, 6.525], [8.49, 2.088, 6.894], [3.159, 6.142, 5.869], [2.283, 10.496, 5.553], [5.553, 0.056, 10.111], [1.52, 5.908, 12.075], [0.288, 1.84, 10.068], [5.246, 5.712, 10.677], [9.384, 10.019, 6.514], [2.674, 8.983, 6.067], [4.204, 9.258, 6.644], [2.622, 1.268, 6.537], [8.585, 3.684, 6.55], [8.774, 4.814, 7.731], [2.877, 6.382, 7.456], [1.773, 1.276, 9.628], [6.706, 0.15, 6.318], [2.934, 7.616, 5.185], [1.292, 8.655, 6.898], [6.329, 8.92, 13.992], [8.154, 0.487, 7.045], [1.854, 2.555, 5.958], [8.114, 8.562, 10.463], [3.22, 4.764, 9.381], [5.219, 7.304, 17.422], [5.113, 3.198, 10.238], [9.471, 7.399, 7.117], [4.021, 2.376, 11.13], [7.084, 4.106, 5.96], [7.281, 6.507, 11.984], [6.267, 0.088, 14.151], [4.337, 0.814, 10.842], [4.84, 6.968, 13.009], [10.009, 3.853, 5.704], [5.543, 4.683, 8.107], [9.217, 0.079, 11.047], [9.636, 6.381, 11.096], [8.189, 6.976, 10.724], [5.916, 4.615, 13.197], [0.07, 2.003, 11.687], [2.164, 1.002, 8.097], [5.768, 5.891, 12.203], [2.068, 5.464, 8.52], [6.546, 0.715, 15.554], [2.611, 2.445, 10.337], [3.898, 2.865, 12.631], [8.352, 6.4, 7.749], [6.032, 5.204, 6.633], [10.206, 9.215, 8.89], [9.496, 3.306, 21.17], [1.99, 10.166, 20.552], [7.401, 1.744, 17.764], [5.706, 4.068, 17.754], [3.969, 8.462, 15.342], [7.575, 8.454, 16.172], [3.433, 8.567, 21.0], [0.637, 9.044, 14.755], [10.474, 4.996, 19.138], [3.682, 8.873, 17.372], [10.075, 8.65, 22.815], [6.014, 3.598, 19.906], [2.021, 1.571, 22.476], [3.202, 1.53, 20.814], [4.633, 8.984, 12.645], [4.891, 5.532, 19.801], [4.232, 3.943, 14.356], [4.25, 3.348, 20.966], [8.808, 1.387, 20.966], [0.757, 0.016, 18.814], [0.205, 8.496, 18.704], [6.932, 4.722, 21.711], [6.051, 10.336, 19.959], [2.165, 6.909, 17.033], [9.887, 7.0, 20.929], [7.334, 7.713, 22.741], [6.058, 6.586, 21.79], [2.098, 10.122, 17.227], [10.001, 10.141, 20.675], [1.626, 3.522, 20.677], [2.102, 8.618, 22.63], [6.969, 1.994, 20.602], [4.875, 0.329, 13.424], [0.747, 6.893, 22.39], [1.844, 6.782, 20.691], [9.971, 1.737, 19.072], [7.915, 5.091, 17.365], [2.565, 4.848, 18.676], [2.014, 4.997, 22.699], [5.547, 1.65, 17.189], [4.373, 5.558, 15.64], [9.219, 6.589, 17.549], [9.212, 1.816, 16.881], [9.717, 10.287, 17.242], [8.841, 5.21, 20.931], [7.672, 9.236, 19.184], [1.03, 3.308, 18.711], [4.357, 2.555, 15.72], [1.038, 6.704, 18.736], [3.144, 5.143, 20.991], [0.633, 3.355, 22.371], [0.718, 2.437, 16.916], [8.504, 8.509, 21.336], [10.017, 1.39, 22.658], [8.758, 8.554, 17.778], [9.72, 1.185, 15.039], [7.584, 0.447, 13.186], [7.5, 10.303, 21.334], [4.287, 5.524, 17.747], [10.037, 5.18, 22.711], [5.109, 10.176, 17.836], [5.518, 8.358, 20.553], [7.597, 6.831, 20.402], [3.062, 8.108, 19.092], [4.063, 6.733, 22.052], [4.429, 10.49, 21.238], [4.976, 1.773, 19.156], [7.833, 4.392, 19.233], [5.911, 7.416, 15.516], [7.096, 5.817, 15.607], [2.156, 1.62, 19.08], [0.809, 10.24, 22.264], [2.66, 9.259, 12.703], [0.776, 0.643, 12.436], [1.978, 7.21, 14.78], [8.259, 4.526, 14.123], [10.312, 5.293, 13.943], [0.768, 3.286, 12.363], [8.714, 3.725, 16.26], [1.432, 0.679, 15.195], [8.986, 9.592, 14.709]]}, "structure_after_r2SCAN": {"cell_angstrom": [10.5, 10.5, 28.0], "elements": "O O Si Si Si O O O Si O O Si O O Si O Si O Si Si O O O O O Si O Si O O O O Si O Si Si O O Si O O O O Si O O O O O O Si O O Si O O O O O O Si O Si O Si Si O O O Si Si O O O O O O O Hf O O Hf O Hf O Hf Hf O Hf O Hf Hf O O Hf O O O Hf O O O O O O Hf O O Hf O O Hf O O Hf O Hf O Hf O Hf Hf Hf O Hf O Hf O O O Hf O O O O O O O O O Hf O O Hf O O La Ca O O O La Ca", "tags": "111000111001100110111010000111100000001000100111101011110011111010111000221111211121221112211211222122211221112111112111122122111212121122111112111111111", "positions_angstrom": [[5.486, 9.212, 10.972], [6.78, 1.096, 10.54], [0.78, 6.884, 10.944], [5.177, 0.056, 6.924], [10.236, 8.836, 7.31], [8.065, 0.122, 8.623], [2.374, 4.681, 14.081], [1.893, 10.358, 10.269], [8.007, 1.203, 11.543], [1.141, 4.42, 7.703], [4.697, 5.555, 5.743], [1.137, 4.823, 13.057], [8.967, 2.513, 11.774], [2.021, 5.082, 5.339], [1.091, 3.98, 6.137], [0.67, 8.441, 11.438], [1.459, 9.857, 11.731], [6.965, 6.523, 6.887], [8.914, 9.755, 9.71], [4.839, 4.689, 9.562], [1.264, 6.539, 9.438], [5.476, 10.496, 8.487], [7.84, 6.527, 9.252], [4.266, 1.364, 6.525], [8.49, 2.088, 6.894], [3.159, 6.142, 5.869], [2.283, 10.496, 5.553], [5.531, 0.087, 10.125], [1.671, 6.009, 11.988], [0.29, 1.943, 9.973], [5.319, 5.774, 10.676], [9.384, 10.019, 6.514], [2.674, 8.983, 6.067], [4.204, 9.258, 6.644], [2.622, 1.268, 6.537], [8.585, 3.684, 6.55], [8.774, 4.814, 7.731], [2.877, 6.382, 7.456], [1.77, 1.33, 9.608], [6.706, 0.15, 6.318], [2.934, 7.616, 5.185], [1.292, 8.655, 6.898], [6.537, 9.214, 13.928], [8.154, 0.487, 7.045], [1.854, 2.555, 5.958], [8.219, 8.566, 10.553], [3.239, 4.84, 9.408], [5.428, 7.494, 17.111], [5.121, 3.257, 10.224], [9.471, 7.399, 7.117], [4.004, 2.432, 11.068], [7.084, 4.106, 5.96], [7.497, 6.356, 11.952], [6.296, 0.367, 14.01], [4.288, 0.881, 10.75], [5.249, 7.04, 13.05], [10.009, 3.853, 5.704], [5.543, 4.683, 8.107], [9.173, 0.209, 10.986], [9.766, 6.368, 10.994], [8.311, 6.969, 10.708], [6.045, 4.553, 13.108], [0.079, 2.155, 11.586], [2.164, 1.002, 8.097], [5.948, 5.874, 12.176], [2.068, 5.464, 8.52], [6.657, 1.112, 15.337], [2.597, 2.532, 10.265], [3.841, 2.935, 12.555], [8.352, 6.4, 7.749], [6.032, 5.204, 6.633], [10.206, 9.215, 8.89], [9.761, 3.538, 20.852], [2.255, 10.399, 20.233], [7.549, 1.958, 17.554], [5.499, 3.924, 17.626], [4.182, 8.554, 14.936], [7.897, 8.55, 15.97], [3.698, 8.799, 20.682], [0.568, 9.342, 14.5], [10.571, 5.222, 18.672], [3.874, 9.036, 16.994], [10.34, 8.883, 22.497], [6.269, 3.781, 19.622], [2.286, 1.804, 22.158], [3.467, 1.763, 20.495], [4.647, 9.03, 12.849], [5.169, 5.783, 19.506], [4.279, 4.016, 14.259], [4.515, 3.581, 20.648], [9.072, 1.62, 20.648], [1.081, 0.302, 18.522], [0.565, 8.818, 18.468], [7.196, 4.955, 21.393], [6.309, 10.501, 19.654], [2.456, 7.217, 16.701], [10.152, 7.233, 20.611], [7.598, 7.946, 22.423], [6.323, 6.819, 21.472], [2.333, 10.354, 16.862], [10.266, 10.374, 20.357], [1.891, 3.755, 20.359], [2.367, 8.851, 22.312], [7.281, 2.306, 20.389], [4.846, 0.458, 13.373], [1.012, 7.125, 22.072], [2.109, 7.014, 20.373], [10.236, 2.01, 18.779], [8.743, 5.558, 17.146], [2.745, 5.162, 18.37], [2.278, 5.23, 22.381], [5.618, 1.861, 17.019], [4.739, 5.594, 15.447], [10.086, 7.05, 16.985], [9.357, 2.095, 16.725], [10.024, 10.611, 16.945], [9.106, 5.442, 20.613], [8.02, 9.449, 18.86], [1.296, 3.563, 18.395], [4.247, 2.569, 15.538], [1.317, 6.993, 18.379], [3.409, 5.375, 20.673], [0.898, 3.587, 22.053], [0.975, 2.642, 16.638], [8.768, 8.742, 21.018], [10.282, 1.622, 22.34], [9.172, 8.907, 17.459], [9.758, 1.568, 14.822], [7.537, 0.808, 13.009], [7.765, 10.536, 21.016], [4.544, 5.673, 17.521], [10.302, 5.413, 22.393], [5.288, 10.335, 17.494], [5.782, 8.59, 20.235], [7.873, 7.074, 20.046], [3.32, 8.36, 18.766], [4.328, 6.966, 21.733], [4.694, 10.723, 20.92], [5.232, 1.798, 19.027], [7.965, 4.751, 18.805], [6.189, 7.492, 15.298], [7.472, 5.939, 15.592], [2.45, 1.891, 18.74], [1.074, 10.472, 21.946], [2.663, 9.354, 12.668], [0.762, 0.783, 12.341], [1.652, 7.488, 14.601], [8.395, 4.495, 14.008], [10.41, 5.519, 13.805], [0.786, 3.418, 12.303], [9.189, 4.016, 16.1], [1.552, 1.062, 14.986], [8.979, 9.988, 14.449]]}, "run_times": ["melt and quench of 2 cells with the learned potential PET-MAD, 64 runs (153 atoms): 2,078 to 5,791 s each on 4 vCPUs (AMD EPYC, Intel Xeon).", "r²SCAN relaxation, 127 runs (153 atoms): 92 to 796 s each on 16 vCPUs (AMD EPYC, Intel Xeon).", "HSE06 single point, 4 runs (153 atoms): 467 to 1,190 s each on 16 vCPUs (AMD EPYC, Intel Xeon)."]}